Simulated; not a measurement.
{"formula": "ScCoBN", "space_group": "P4/nmm", "property": "electric field gradients and quadrupole couplings", "method": {"name": "r²SCAN", "program": "dft", "known_error": "In our tests on 74 crystals, none a known magnet or with a U, 83 quadrupole couplings lay typically 10% from the measured ones, but small ones can be far off, and in four salts with nearly degenerate d orbitals Fe's Mössbauer splittings were mostly 1.6 to 3 times too large."}, "notes": ["The gradients are for atoms at rest. Vzz is the tensor's principal value of largest size. A coupling is the size of eQVzz/h, for the isotope's tabulated quadrupole moment Q (Stone, IAEA, INDC(NDS)-0833, 2021).", "The gradients are those of the magnetic state, whose order, uneven filling of the orbitals or slight distortion can give a site a gradient or an asymmetry that the structure's symmetry forbids. Where it makes a site's atoms differ, the largest is given. An NQR line leaves out the hyperfine field of that order, which would split it."], "caution": "Some of these results are doubtful; see the notes after them.", "values": {"sites": {"Sc": {"Vzz_1e21_V_per_m2": -3.26, "asymmetry": 0.0, "isotope": "45Sc", "quadrupole_coupling_size_MHz": 17.3, "highest_NQR_line_MHz": 3.71}, "Co": {"Vzz_1e21_V_per_m2": 4.16, "asymmetry": 0.0, "isotope": "59Co", "quadrupole_coupling_size_MHz": 42.3, "highest_NQR_line_MHz": 9.06}, "B": {"Vzz_1e21_V_per_m2": -0.83, "asymmetry": 0.0, "Vzz_axis": "along c (towards a neighbouring N)", "isotope": "11B", "quadrupole_coupling_size_MHz": 0.813, "highest_NQR_line_MHz": 0.407}, "N": {"Vzz_1e21_V_per_m2": -0.67, "asymmetry": 0.0, "isotope": "14N", "quadrupole_coupling_size_MHz": 0.329, "highest_NQR_line_MHz": 0.247}}}, "structure": {"origin_choice": 2, "cell": {"a": 3.305, "c": 7.265}, "sites": [["Sc", "2c", 0.25, 0.25, 0.3419], ["Co", "2a", 0.75, 0.25, 0], ["B", "2c", 0.25, 0.25, 0.8409], ["N", "2c", 0.25, 0.25, 0.6366]], "relaxed_in": "r²SCAN", "starting_structure": "a calculated one from the Alexandria database"}, "ground_state": {"method": "r²SCAN", "program": "dft", "energy_above_hull_meV_per_atom": 75, "magnetic_order": "ferromagnetic", "kind_of_order_is_decided_in_this_method": false}, "notes_on_the_results": {"notes": ["By Löwdin's projections, B's p orbital along the axis of Vzz holds 0.87 electrons, and the two across it 0.91 each on average. These counts move charge from anions to cations, so they compare only between sites with like neighbours, and to about 0.03 electron. In our tests an imbalance of under 0.2 electron followed the gradient poorly.", "At Sc, Co and N, a coarser mesh of k-points may change the gradient by up to a quarter, or by 0.04 × 10²¹ V/m² where it is small.", "The remaining notes are on the crystal's structure and ground state.", "The magnetic order is undecided, since the lowest states are too close to rank with confidence. DFT often gives a metal weak moments that the real one lacks, so this one's may not be real."]}, "run_times": {"this_property": ["r²SCAN single point with electric field gradients, 2 runs (8 atoms, spin-polarised): 25 s (2,352 k-points) and 68 s (5,054 k-points) on 16 vCPUs (AMD EPYC).", "r²SCAN single point (8 atoms, 1,152 k-points, spin-polarised): 75 s on 4 vCPUs (AMD EPYC).", "Together these used 30 vCPU-minutes."]}}